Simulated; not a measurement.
{"series": "A molecule breaks one of a surface atom's bonds (the proton's relay: none; the surface: α-cristobalite SiO₂(101) with 4.9 single silanols per nm²; the site: 1; the bond: to *O (a back bond); the atom's end groups: F₂; the atom's bonds to the solid: 2; the earlier steps: 1 × HF)", "what_changes": "the etchant", "about": "These values are gathered from the members' own records, and the series may have further members that aren't given here. A pair of members is compared in the methods that have both. The methods disagree on it if two put it in opposite orders, each by more than any stated margin, and it's otherwise too close to tell if one is within that margin. Signs are counted likewise. A percentage is null where the mean size is within the margin. Agreement between methods doesn't show that they're right.", "quantities": [{"quantity": "the barrier from the lowest earlier minimum on the surface to the saddle, in eV", "methods_and_checks": ["Plane-wave PAW DFT on slabs in the DFT code, with no zero-point terms. A learned potential proposed the structures, r²SCAN+rVV10 converged them, and any other method is a single point on those. Where 17 saddles from the same search were set against experiments, mostly for small molecules on silicon and metals, r²SCAN+rVV10's energy from the gas was off by 0.38 eV on average (70% of their mean size), and too low in 16. Against seven measured activation energies of eliminations from silanes, halodisilanes and germanes in the gas, r²SCAN+rVV10 with zero-point terms was off by 0.18 eV on average (8%), and missed our mark on the changes between like reactions (0.28 eV off, or about 100% of their mean size). On those molecules ωB97M-V (7%) and CCSD(T) (5%) met our marks. The highest step of one atom's removal didn't predict the measured activation energies of eight whole etches of Si and SiO₂, and missed our mark. Three of those, all by halogens or their atoms, had a stage for which no path to a stable product was found, and the other five were off by 0.8 eV on average (about 80%). RPBE has no dispersion term, so can put a state that dispersion binds, as it does a large adsorbed molecule, far too high. The methods' agreement is therefore also counted without it. A value “on a cluster” is a hybrid's on the slab, corrected to the named method on a cluster that is cut from it, and so isn't independent of that hybrid's."], "members": [{"member": "HCl", "r²SCAN+rVV10": 1.61, "CCSD(T) on a cluster": 1.84, "HSE06-D3(BJ)": 1.65, "rev-vdW-DF2": 1.59, "RPBE": 1.66, "ωB97M-V": 1.71}, {"member": "HF", "note": "Its own record lists a doubt.", "r²SCAN+rVV10": 1.37, "CCSD(T) on a cluster": 1.58, "HSE06-D3(BJ)": 1.48, "rev-vdW-DF2": 1.39, "RPBE": 1.59, "ωB97M-V": 1.43}, {"member": "H₂O", "note": "Its own record lists a doubt.", "r²SCAN+rVV10": 1.34, "CCSD(T) on a cluster": 1.54, "HSE06-D3(BJ)": 1.44, "rev-vdW-DF2": 1.32, "RPBE": 1.51, "ωB97M-V": 1.43}], "agreement": {"margin": 0.03, "all methods but CCSD(T) on a cluster and RPBE": {"on_each_member's_sign": {"agree": 3, "disagree": 0}, "on_each_pair's_order": {"agree": 2, "disagree": 0, "too_close_to_tell": 1}}, "all methods": {"on_each_member's_sign": {"agree": 3, "disagree": 0}, "on_each_pair's_order": {"agree": 2, "disagree": 0, "too_close_to_tell": 1}}, "HSE06-D3(BJ) against r²SCAN+rVV10": {"on_each_member's_sign": {"agree": 3, "disagree": 0}, "on_each_pair's_order": {"agree": 2, "disagree": 0, "too_close_to_tell": 1}, "mean_difference": 0.0833, "mean_absolute_difference_as_percent_of_the_mean_size": 5.8, "mean_absolute_difference_in_changes_between_members_as_percent_of_their_mean_size": 25.9}, "rev-vdW-DF2 against r²SCAN+rVV10": {"on_each_member's_sign": {"agree": 3, "disagree": 0}, "on_each_pair's_order": {"agree": 2, "disagree": 0, "too_close_to_tell": 1}, "mean_difference": -0.00667, "mean_absolute_difference_as_percent_of_the_mean_size": 1.4, "mean_absolute_difference_in_changes_between_members_as_percent_of_their_mean_size": 14.8}, "ωB97M-V against r²SCAN+rVV10": {"on_each_member's_sign": {"agree": 3, "disagree": 0}, "on_each_pair's_order": {"agree": 2, "disagree": 0, "too_close_to_tell": 1}, "mean_difference": 0.0833, "mean_absolute_difference_as_percent_of_the_mean_size": 5.8, "mean_absolute_difference_in_changes_between_members_as_percent_of_their_mean_size": 14.8}, "CCSD(T) on a cluster against r²SCAN+rVV10": {"on_each_member's_sign": {"agree": 3, "disagree": 0}, "on_each_pair's_order": {"agree": 2, "disagree": 0, "too_close_to_tell": 1}, "mean_difference": 0.213, "mean_absolute_difference_as_percent_of_the_mean_size": 14.8, "mean_absolute_difference_in_changes_between_members_as_percent_of_their_mean_size": 11.1}, "RPBE against r²SCAN+rVV10": {"on_each_member's_sign": {"agree": 3, "disagree": 0}, "on_each_pair's_order": {"agree": 2, "disagree": 0, "too_close_to_tell": 1}, "mean_difference": 0.147, "mean_absolute_difference_as_percent_of_the_mean_size": 10.2, "mean_absolute_difference_in_changes_between_members_as_percent_of_their_mean_size": 63.0}}}, {"quantity": "the largest rise on the whole way from the reactants to the products, any desorption included, in eV", "methods_and_checks": ["Plane-wave PAW DFT on slabs in the DFT code, with no zero-point terms. A learned potential proposed the structures, r²SCAN+rVV10 converged them, and any other method is a single point on those. Where 17 saddles from the same search were set against experiments, mostly for small molecules on silicon and metals, r²SCAN+rVV10's energy from the gas was off by 0.38 eV on average (70% of their mean size), and too low in 16. Against seven measured activation energies of eliminations from silanes, halodisilanes and germanes in the gas, r²SCAN+rVV10 with zero-point terms was off by 0.18 eV on average (8%), and missed our mark on the changes between like reactions (0.28 eV off, or about 100% of their mean size). On those molecules ωB97M-V (7%) and CCSD(T) (5%) met our marks. The highest step of one atom's removal didn't predict the measured activation energies of eight whole etches of Si and SiO₂, and missed our mark. Three of those, all by halogens or their atoms, had a stage for which no path to a stable product was found, and the other five were off by 0.8 eV on average (about 80%). RPBE has no dispersion term, so can put a state that dispersion binds, as it does a large adsorbed molecule, far too high. The methods' agreement is therefore also counted without it. A value “on a cluster” is a hybrid's on the slab, corrected to the named method on a cluster that is cut from it, and so isn't independent of that hybrid's."], "members": [{"member": "HCl", "r²SCAN+rVV10": 1.61, "CCSD(T) on a cluster": 1.84, "HSE06-D3(BJ)": 1.65, "rev-vdW-DF2": 1.59, "RPBE": 1.66, "ωB97M-V": 1.71}, {"member": "HF", "note": "Its own record lists a doubt.", "r²SCAN+rVV10": 1.37, "CCSD(T) on a cluster": 1.58, "HSE06-D3(BJ)": 1.48, "rev-vdW-DF2": 1.39, "RPBE": 1.59, "ωB97M-V": 1.43}, {"member": "H₂O", "note": "Its own record lists a doubt.", "r²SCAN+rVV10": 1.34, "CCSD(T) on a cluster": 1.54, "HSE06-D3(BJ)": 1.44, "rev-vdW-DF2": 1.32, "RPBE": 1.51, "ωB97M-V": 1.43}], "agreement": {"margin": 0.03, "all methods but CCSD(T) on a cluster and RPBE": {"on_each_member's_sign": {"agree": 3, "disagree": 0}, "on_each_pair's_order": {"agree": 2, "disagree": 0, "too_close_to_tell": 1}}, "all methods": {"on_each_member's_sign": {"agree": 3, "disagree": 0}, "on_each_pair's_order": {"agree": 2, "disagree": 0, "too_close_to_tell": 1}}, "HSE06-D3(BJ) against r²SCAN+rVV10": {"on_each_member's_sign": {"agree": 3, "disagree": 0}, "on_each_pair's_order": {"agree": 2, "disagree": 0, "too_close_to_tell": 1}, "mean_difference": 0.0833, "mean_absolute_difference_as_percent_of_the_mean_size": 5.8, "mean_absolute_difference_in_changes_between_members_as_percent_of_their_mean_size": 25.9}, "rev-vdW-DF2 against r²SCAN+rVV10": {"on_each_member's_sign": {"agree": 3, "disagree": 0}, "on_each_pair's_order": {"agree": 2, "disagree": 0, "too_close_to_tell": 1}, "mean_difference": -0.00667, "mean_absolute_difference_as_percent_of_the_mean_size": 1.4, "mean_absolute_difference_in_changes_between_members_as_percent_of_their_mean_size": 14.8}, "ωB97M-V against r²SCAN+rVV10": {"on_each_member's_sign": {"agree": 3, "disagree": 0}, "on_each_pair's_order": {"agree": 2, "disagree": 0, "too_close_to_tell": 1}, "mean_difference": 0.0833, "mean_absolute_difference_as_percent_of_the_mean_size": 5.8, "mean_absolute_difference_in_changes_between_members_as_percent_of_their_mean_size": 14.8}, "CCSD(T) on a cluster against r²SCAN+rVV10": {"on_each_member's_sign": {"agree": 3, "disagree": 0}, "on_each_pair's_order": {"agree": 2, "disagree": 0, "too_close_to_tell": 1}, "mean_difference": 0.213, "mean_absolute_difference_as_percent_of_the_mean_size": 14.8, "mean_absolute_difference_in_changes_between_members_as_percent_of_their_mean_size": 11.1}, "RPBE against r²SCAN+rVV10": {"on_each_member's_sign": {"agree": 3, "disagree": 0}, "on_each_pair's_order": {"agree": 2, "disagree": 0, "too_close_to_tell": 1}, "mean_difference": 0.147, "mean_absolute_difference_as_percent_of_the_mean_size": 10.2, "mean_absolute_difference_in_changes_between_members_as_percent_of_their_mean_size": 63.0}}}, {"quantity": "the saddle's energy from the gas, in eV", "methods_and_checks": ["Plane-wave PAW DFT on slabs in the DFT code, with no zero-point terms. A learned potential proposed the structures, r²SCAN+rVV10 converged them, and any other method is a single point on those. Where 17 saddles from the same search were set against experiments, mostly for small molecules on silicon and metals, r²SCAN+rVV10's energy from the gas was off by 0.38 eV on average (70% of their mean size), and too low in 16. Against seven measured activation energies of eliminations from silanes, halodisilanes and germanes in the gas, r²SCAN+rVV10 with zero-point terms was off by 0.18 eV on average (8%), and missed our mark on the changes between like reactions (0.28 eV off, or about 100% of their mean size). On those molecules ωB97M-V (7%) and CCSD(T) (5%) met our marks. The highest step of one atom's removal didn't predict the measured activation energies of eight whole etches of Si and SiO₂, and missed our mark. Three of those, all by halogens or their atoms, had a stage for which no path to a stable product was found, and the other five were off by 0.8 eV on average (about 80%). RPBE has no dispersion term, so can put a state that dispersion binds, as it does a large adsorbed molecule, far too high. The methods' agreement is therefore also counted without it. A value “on a cluster” is a hybrid's on the slab, corrected to the named method on a cluster that is cut from it, and so isn't independent of that hybrid's."], "members": [{"member": "HCl", "r²SCAN+rVV10": 1.11, "CCSD(T) on a cluster": 1.4, "HSE06-D3(BJ)": 1.15, "rev-vdW-DF2": 1.11, "RPBE": 1.5, "ωB97M-V": 1.26}, {"member": "HF", "note": "Its own record lists a doubt.", "r²SCAN+rVV10": 0.7, "CCSD(T) on a cluster": 1.01, "HSE06-D3(BJ)": 0.86, "rev-vdW-DF2": 0.79, "RPBE": 1.24, "ωB97M-V": 0.85}, {"member": "H₂O", "note": "Its own record lists a doubt.", "r²SCAN+rVV10": 0.62, "CCSD(T) on a cluster": 0.89, "HSE06-D3(BJ)": 0.74, "rev-vdW-DF2": 0.65, "RPBE": 1.15, "ωB97M-V": 0.77}], "agreement": {"margin": 0.03, "all methods but CCSD(T) on a cluster and RPBE": {"on_each_member's_sign": {"agree": 3, "disagree": 0}, "on_each_pair's_order": {"agree": 3, "disagree": 0}}, "all methods": {"on_each_member's_sign": {"agree": 3, "disagree": 0}, "on_each_pair's_order": {"agree": 3, "disagree": 0}}, "HSE06-D3(BJ) against r²SCAN+rVV10": {"on_each_member's_sign": {"agree": 3, "disagree": 0}, "on_each_pair's_order": {"agree": 3, "disagree": 0}, "mean_difference": 0.107, "mean_absolute_difference_as_percent_of_the_mean_size": 13.2, "mean_absolute_difference_in_changes_between_members_as_percent_of_their_mean_size": 24.5}, "rev-vdW-DF2 against r²SCAN+rVV10": {"on_each_member's_sign": {"agree": 3, "disagree": 0}, "on_each_pair's_order": {"agree": 3, "disagree": 0}, "mean_difference": 0.04, "mean_absolute_difference_as_percent_of_the_mean_size": 4.9, "mean_absolute_difference_in_changes_between_members_as_percent_of_their_mean_size": 18.4}, "ωB97M-V against r²SCAN+rVV10": {"on_each_member's_sign": {"agree": 3, "disagree": 0}, "on_each_pair's_order": {"agree": 3, "disagree": 0}, "mean_difference": 0.15, "mean_absolute_difference_as_percent_of_the_mean_size": 18.5, "mean_absolute_difference_in_changes_between_members_as_percent_of_their_mean_size": 0.0}, "CCSD(T) on a cluster against r²SCAN+rVV10": {"on_each_member's_sign": {"agree": 3, "disagree": 0}, "on_each_pair's_order": {"agree": 3, "disagree": 0}, "mean_difference": 0.29, "mean_absolute_difference_as_percent_of_the_mean_size": 35.8, "mean_absolute_difference_in_changes_between_members_as_percent_of_their_mean_size": 8.2}, "RPBE against r²SCAN+rVV10": {"on_each_member's_sign": {"agree": 3, "disagree": 0}, "on_each_pair's_order": {"agree": 3, "disagree": 0}, "mean_difference": 0.487, "mean_absolute_difference_as_percent_of_the_mean_size": 60.1, "mean_absolute_difference_in_changes_between_members_as_percent_of_their_mean_size": 30.6}}}, {"quantity": "the adsorption energy, in eV", "methods_and_checks": ["Plane-wave PAW DFT on slabs in the DFT code, with no zero-point terms. A learned potential proposed the structures, r²SCAN+rVV10 converged them, and any other method is a single point on those. Where 17 saddles from the same search were set against experiments, mostly for small molecules on silicon and metals, r²SCAN+rVV10's energy from the gas was off by 0.38 eV on average (70% of their mean size), and too low in 16. Against seven measured activation energies of eliminations from silanes, halodisilanes and germanes in the gas, r²SCAN+rVV10 with zero-point terms was off by 0.18 eV on average (8%), and missed our mark on the changes between like reactions (0.28 eV off, or about 100% of their mean size). On those molecules ωB97M-V (7%) and CCSD(T) (5%) met our marks. The highest step of one atom's removal didn't predict the measured activation energies of eight whole etches of Si and SiO₂, and missed our mark. Three of those, all by halogens or their atoms, had a stage for which no path to a stable product was found, and the other five were off by 0.8 eV on average (about 80%). RPBE has no dispersion term, so can put a state that dispersion binds, as it does a large adsorbed molecule, far too high. The methods' agreement is therefore also counted without it. A value “on a cluster” is a hybrid's on the slab, corrected to the named method on a cluster that is cut from it, and so isn't independent of that hybrid's."], "members": [{"member": "HCl", "r²SCAN+rVV10": -0.5, "CCSD(T) on a cluster": -0.44, "HSE06-D3(BJ)": -0.5, "rev-vdW-DF2": -0.48, "RPBE": -0.17, "ωB97M-V": -0.44}, {"member": "HF", "note": "Its own record lists a doubt.", "r²SCAN+rVV10": -0.67, "CCSD(T) on a cluster": -0.57, "HSE06-D3(BJ)": -0.62, "rev-vdW-DF2": -0.6, "RPBE": -0.35, "ωB97M-V": -0.58}, {"member": "H₂O", "note": "Its own record lists a doubt.", "CCSD(T) on a cluster": -0.65, "HSE06-D3(BJ)": -0.69, "rev-vdW-DF2": -0.66, "RPBE": -0.36, "ωB97M-V": -0.65}]}, {"quantity": "the reaction energy, in eV", "methods_and_checks": ["Plane-wave PAW DFT on slabs in the DFT code, with no zero-point terms. A learned potential proposed the structures, r²SCAN+rVV10 converged them, and any other method is a single point on those. Where 17 saddles from the same search were set against experiments, mostly for small molecules on silicon and metals, r²SCAN+rVV10's energy from the gas was off by 0.38 eV on average (70% of their mean size), and too low in 16. Against seven measured activation energies of eliminations from silanes, halodisilanes and germanes in the gas, r²SCAN+rVV10 with zero-point terms was off by 0.18 eV on average (8%), and missed our mark on the changes between like reactions (0.28 eV off, or about 100% of their mean size). On those molecules ωB97M-V (7%) and CCSD(T) (5%) met our marks. The highest step of one atom's removal didn't predict the measured activation energies of eight whole etches of Si and SiO₂, and missed our mark. Three of those, all by halogens or their atoms, had a stage for which no path to a stable product was found, and the other five were off by 0.8 eV on average (about 80%). RPBE has no dispersion term, so can put a state that dispersion binds, as it does a large adsorbed molecule, far too high. The methods' agreement is therefore also counted without it. A value “on a cluster” is a hybrid's on the slab, corrected to the named method on a cluster that is cut from it, and so isn't independent of that hybrid's."], "members": [{"member": "HCl", "note": "It's to the lowest product found, which is at another bond or site than the path. The path's own is +0.17 eV in r²SCAN+rVV10.", "r²SCAN+rVV10": 0.03, "CCSD(T) on a cluster": 0.14, "HSE06-D3(BJ)": 0.03, "rev-vdW-DF2": 0.04, "RPBE": 0.22, "ωB97M-V": 0.08}, {"member": "HF", "note": "Its own record lists a doubt. It's to the lowest product found, which is at another bond or site than the path. The path's own is -0.33 eV in r²SCAN+rVV10.", "r²SCAN+rVV10": -0.5, "CCSD(T) on a cluster": -0.43, "HSE06-D3(BJ)": -0.39, "rev-vdW-DF2": -0.44, "RPBE": -0.29, "ωB97M-V": -0.43}, {"member": "H₂O", "note": "Its own record lists a doubt. It's to the lowest product found, which is at another bond or site than the path. The path's own is -0.24 eV in r²SCAN+rVV10.", "r²SCAN+rVV10": -0.31, "CCSD(T) on a cluster": -0.22, "HSE06-D3(BJ)": -0.24, "rev-vdW-DF2": -0.26, "RPBE": -0.04, "ωB97M-V": -0.25}], "agreement": {"margin": 0.03, "all methods but CCSD(T) on a cluster and RPBE": {"on_each_member's_sign": {"agree": 2, "disagree": 0, "too_close_to_tell": 1}, "on_each_pair's_order": {"agree": 3, "disagree": 0}}, "all methods": {"on_each_member's_sign": {"agree": 2, "disagree": 0, "too_close_to_tell": 1}, "on_each_pair's_order": {"agree": 3, "disagree": 0}}, "HSE06-D3(BJ) against r²SCAN+rVV10": {"on_each_member's_sign": {"agree": 2, "disagree": 0, "too_close_to_tell": 1}, "on_each_pair's_order": {"agree": 3, "disagree": 0}, "mean_difference": 0.06, "mean_absolute_difference_as_percent_of_the_mean_size": 21.4, "mean_absolute_difference_in_changes_between_members_as_percent_of_their_mean_size": 20.8}, "rev-vdW-DF2 against r²SCAN+rVV10": {"on_each_member's_sign": {"agree": 2, "disagree": 0, "too_close_to_tell": 1}, "on_each_pair's_order": {"agree": 3, "disagree": 0}, "mean_difference": 0.04, "mean_absolute_difference_as_percent_of_the_mean_size": 14.3, "mean_absolute_difference_in_changes_between_members_as_percent_of_their_mean_size": 9.4}, "ωB97M-V against r²SCAN+rVV10": {"on_each_member's_sign": {"agree": 2, "disagree": 0, "too_close_to_tell": 1}, "on_each_pair's_order": {"agree": 3, "disagree": 0}, "mean_difference": 0.06, "mean_absolute_difference_as_percent_of_the_mean_size": 21.4, "mean_absolute_difference_in_changes_between_members_as_percent_of_their_mean_size": 3.8}, "CCSD(T) on a cluster against r²SCAN+rVV10": {"on_each_member's_sign": {"agree": 2, "disagree": 0, "too_close_to_tell": 1}, "on_each_pair's_order": {"agree": 3, "disagree": 0}, "mean_difference": 0.09, "mean_absolute_difference_as_percent_of_the_mean_size": 32.1, "mean_absolute_difference_in_changes_between_members_as_percent_of_their_mean_size": 7.5}, "RPBE against r²SCAN+rVV10": {"on_each_member's_sign": {"agree": 2, "disagree": 0, "too_close_to_tell": 1}, "on_each_pair's_order": {"agree": 3, "disagree": 0}, "mean_difference": 0.223, "mean_absolute_difference_as_percent_of_the_mean_size": 79.8, "mean_absolute_difference_in_changes_between_members_as_percent_of_their_mean_size": 15.1}}}]}